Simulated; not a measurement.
{"formula": "Cs2MnSnTe4", "space_group": "Fddd", "property": "surface energy and band edges", "of": {"face": "(0 0 1)", "termination": "Cs, with 2 Te at 0.10 Å beneath it as cut"}, "method": {"name": "r²SCAN+rVV10 on a slab, with HSE06 for the band edges that are marked so", "program": "dft", "known_error": "Magnets with a gap are untested, and on ten faces of other crystals ionisation energies were on average 0.8 eV too low in r²SCAN and 0.4 eV off in HSE06, and up to 1.7 and 1.1 too low."}, "notes": ["The slab was started in the crystal's magnetic order, and no other was tried at the face.", "The moments are sizes, for each element's outermost atoms, however deep those lie. Each is within a sphere whose radius is about 0.4 of its atom's shortest bond, so a change in that bond at the face changes the value by that alone.", "The cut breaks 7.9 Cs–Te (3.92 Å) bonds per nm², for the two new faces together.", "The slab's atoms weren't shaken in DFT, so any distortion that orders the orbitals at the face may have been missed. In our tests with a U on six faces whose ions have a choice of orbitals, shaking lowered two surface energies, by 12 and 23%.", "The slab is bare and stoichiometric. A learned potential (PET-OMat) chose its cut and starting positions, from which r²SCAN+rVV10 relaxed it, with its middle held. A reconstruction may have been missed.", "The values leave out spin–orbit coupling.", "The remaining notes are on the crystal's structure and ground state.", "Without a U, the gap in r²SCAN+rVV10 of a compound with moments on an open d shell can be several times too narrow.", "r²SCAN+rVV10 can choose the wrong magnetic order, or give one to a crystal that really has none."], "values": {"surface_energy_J_per_m2": 0.18, "ionisation_energy_eV": 4.57, "electron_affinity_eV": 3.41, "ionisation_energy_hse06_eV": 4.89, "electron_affinity_hse06_eV": 3.22, "gap_at_face_eV": 1.16, "tensile_surface_stress_averaged_over_directions_N_per_m": 0.1, "outer_atoms_move_out_from_slab_middle_A": {"Cs": -0.02}, "moment_within_spheres_of_topmost_atoms_μB": {"Mn": 4.37}, "their_moment_within_spheres_in_the_crystal_μB": {"Mn": 4.37}}, "structure": {"origin_choice": 2, "cell": {"a": 6.768, "b": 14.936, "c": 25.973}, "sites": [["Cs", "16g", 0.125, 0.125, 0.4403], ["Mn", "8a", 0.125, 0.125, 0.125], ["Sn", "8b", 0.125, 0.125, 0.625], ["Te", "32h", 0.1241, 0.2751, 0.9363]], "relaxed_in": "r²SCAN+rVV10", "starting_structure": "a measured one from the Crystallography Open Database", "slab": {"atoms": 64, "thickness_A": 26.0, "surface_cell": {"a": 8.2, "b": 12.6, "gamma": 102.0}}}, "ground_state": {"method": "r²SCAN+rVV10", "program": "dft", "energy_above_hull_meV_per_atom": 4, "magnetic_order": "antiferromagnetic"}, "run_times": {"this_property": ["The learned potential PET-OMat, first guess at the structure, which DFT may not use (32 atoms): 7 s on 4 vCPUs (Intel Xeon).", "The learned potential PET-OMat, screening and relaxations of candidate slabs, 4 runs: from 44 s (at most 96 atoms, 1 face) to 5.9 min (at most 96 atoms, 11 faces) on 16 vCPUs, summing to 12 min.", "r²SCAN+rVV10 relaxation in a fixed cell, 8 runs (4 k-points, spin-polarised, cell with vacuum): from 35 s (32 atoms, 5 steps) to 6.7 min (96 atoms, 5 steps) on 16 vCPUs, summing to 26 min.", "r²SCAN+rVV10 single point, 16 runs (spin-polarised): from 15 s (32 atoms, 2 k-points, cell with vacuum) to 5.2 min (96 atoms, 9 k-points, cell with vacuum) on 16 vCPUs, summing to 26 min.", "r²SCAN+rVV10 single point with band energies, 5 runs (spin-polarised): from 13 s (32 atoms, 6 k-points, bands at 1 k-point) to 11 min (96 atoms, 4 k-points, bands at 14 k-points, cell with vacuum) on 16 vCPUs (AMD EPYC), summing to 33 min.", "HSE06 single point with band energies (32 atoms, 4 k-points, bands at 2 k-points, spin-polarised): 70 s on 32 vCPUs (Intel Xeon).", "HSE06 single point, 3 runs (spin-polarised, cell with vacuum): from 1.7 min (32 atoms, 2 k-points) to 23 min (64 atoms, 4 k-points) on 16 vCPUs (AMD EPYC), summing to 29 min.", "HSE06 single point (64 atoms, 4 k-points, spin-polarised, cell with vacuum): 16 min on 32 vCPUs (Intel Xeon).", "Together these used 43 vCPU-hours.", "These runs were for 4 cuts of its faces together."]}}